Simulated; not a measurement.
{"material": "amorphous Si₈₂Mg₁₈ oxide", "family": "silicate glasses and oxynitrides", "design": {"base": "Si", "second": "Mg", "second_percent": 18, "third": null, "third_percent": 0, "fourth": null, "fourth_percent": 0, "nitrogen": 0}, "nominal_atomic_percent": {"Mg": 6.38, "O": 64.54, "Si": 29.08}, "method": "One cell of this glass, which learned potentials quenched from the melt and DFT then relaxed. One cell's values scatter about the glass's. Springs kept the hot anions from pairing. So fast a quench leaves more disorder than a real glass has, and the composition may really crystallise or unmix. VASP then calculated the cells in r²SCAN+rVV10 at one k-point, without spin. A learned potential proposes how the ions follow a strain or a field, and directions in which it slides are pinned. That can leave one cell's modulus a fifth too high. The moduli are Voigt's averages, an upper bound. Neighbours are counted within 1.32 times the cation's usual distance to its three nearest anions, and their means are over the cations. The mean bond length averages each kind of bond's median. The formation energy is from the elements' crystals and molecules, with no correction. The electrons' responses are plain r²SCAN's. The spectrum is of independent electrons on a finer mesh, with the empty bands raised by HSE06's shift. Tauc's line is fitted where α is 30,000 to 200,000 per cm, and no gap is given where it ends well below the cells' lowest transitions. The index is at 633 nm, from ε∞ in a finite field, with that spectrum's dispersion.", "check_against_measurements": {"summary": "Against measurements on dense films and bulk glasses of oxides and oxynitrides, this method's mean error, and its root-mean-square error in a change, were: density 1% low and 5% (45 cases); Young's modulus 18% low and 21% (29 cases); index 1% high and 3% (34 cases); dielectric constant κ 3% low and 37% (76 cases); Tauc gap 13% low and 23% (31 cases, and 1 with no value). Over amorphous materials of all sorts, they were 1% high and 2% for 50 bond lengths, and 1% high and 13% for 53 coordination numbers. No formation energy or thermal conductivity was compared.", "properties": {"density": {"bar": "met", "least_change_taken_as_resolved": "12%"}, "Young's modulus": {"bar": "missed, with an error in a change of 21% (23% among films), against a bar of 11% and 64% for predicting no change", "least_change_taken_as_resolved": "26%"}, "refractive index": {"bar": "missed, with an error in a change of 4.1% among films, against a bar of 3.5% and 19% for predicting no change", "least_change_taken_as_resolved": "7%"}, "dielectric constant κ": {"bar": "missed, with an error in a change of 37% (45% among films), against a bar of 15% and 90% for predicting no change", "least_change_taken_as_resolved": "57%"}, "Tauc gap": {"bar": "missed, with an error in a change of 23%, against a bar of 9% and 39% for predicting no change", "least_change_taken_as_resolved": "26%"}, "mean bond length": {"bar": "missed, with an error in a change of 2.7% among films, against a bar of 2% and 22% for predicting no change", "least_change_taken_as_resolved": "4%"}, "mean coordination number": {"bar": "missed, with an error in a change of 13% (15% among films), against a bar of 10% and 69% for predicting no change", "least_change_taken_as_resolved": "17%"}}}, "atoms_in_the_cell": {"Mg": 7, "O": 65, "Si": 29}, "density_g_per_cm3": 2.388, "youngs_modulus_gpa": 69.075, "mean_coordination": 4.083, "mean_bond_length_angstrom": 1.711, "formation_energy_ev_per_atom": -2.939, "bulk_modulus_gpa": 49.883, "shear_modulus_gpa": 27.212, "failures": [], "structure_from_the_learned_potential": {"cubic_cell_side_angstrom": 11.238, "positions_angstrom": {"Mg": [[8.191, 1.015, 7.779], [10.252, 8.146, 7.269], [9.911, 10.345, 8.763], [1.157, 6.494, 4.748], [8.841, 2.587, 1.86], [4.142, 9.275, 7.384], [6.883, 3.466, 3.615]], "O": [[6.098, 7.463, 1.183], [5.99, 7.129, 3.787], [3.205, 10.573, 4.057], [6.293, 2.14, 7.487], [2.847, 5.896, 7.286], [6.888, 11.023, 6.814], [1.512, 9.058, 10.643], [8.765, 4.143, 3.087], [0.825, 1.918, 3.111], [9.967, 1.482, 8.388], [9.3, 5.547, 5.394], [11.123, 3.456, 9.735], [4.465, 0.177, 7.811], [2.828, 2.047, 7.33], [4.324, 1.982, 0.945], [1.33, 6.79, 9.18], [7.52, 2.052, 4.768], [2.037, 8.101, 4.185], [7.218, 4.335, 6.28], [0.538, 3.315, 7.356], [4.206, 8.647, 2.668], [7.043, 8.541, 5.718], [5.145, 4.069, 3.707], [5.31, 6.538, 6.285], [1.727, 2.881, 0.312], [3.343, 1.794, 3.531], [6.291, 0.265, 0.267], [8.624, 9.23, 7.627], [8.372, 6.253, 7.768], [4.445, 8.754, 5.303], [0.515, 6.982, 6.628], [8.664, 6.774, 0.896], [0.036, 5.228, 3.796], [11.213, 11.073, 1.746], [2.332, 0.312, 0.22], [5.365, 0.398, 2.756], [10.948, 10.011, 6.987], [10.648, 4.584, 0.78], [8.858, 0.114, 0.64], [9.588, 1.254, 3.263], [10.589, 8.544, 9.209], [11.165, 11.119, 10.386], [5.869, 8.945, 8.031], [1.903, 3.216, 5.173], [4.945, 0.884, 5.347], [9.065, 5.294, 10.113], [2.14, 11.103, 8.92], [9.323, 3.893, 7.697], [3.336, 5.559, 4.815], [8.06, 11.147, 9.444], [9.472, 0.672, 5.875], [2.544, 4.089, 2.822], [4.69, 4.146, 6.92], [7.648, 9.164, 11.214], [0.871, 0.988, 6.154], [11.234, 10.761, 4.336], [7.023, 6.865, 10.057], [10.426, 2.08, 0.617], [2.499, 8.52, 7.599], [3.528, 1.919, 9.772], [6.9, 2.37, 1.805], [4.121, 6.062, 2.255], [11.078, 6.987, 0.016], [6.718, 4.496, 8.809], [10.042, 3.096, 5.028]], "Si": [[9.872, 5.928, 0.164], [5.617, 0.786, 6.774], [3.869, 4.897, 3.358], [8.636, 5.004, 6.731], [2.098, 2.774, 3.635], [9.914, 4.55, 4.197], [5.106, 7.331, 2.425], [7.122, 9.339, 7.166], [10.959, 11.137, 5.91], [10.412, 0.425, 0.485], [4.248, 0.557, 3.911], [2.985, 1.817, 0.065], [5.753, 1.292, 1.437], [5.744, 7.722, 5.264], [7.383, 7.59, 0.236], [11.12, 0.603, 3.16], [7.769, 5.724, 9.212], [6.182, 3.814, 7.409], [10.523, 2.974, 8.306], [0.508, 7.861, 10.061], [1.544, 10.635, 10.367], [3.202, 1.016, 8.483], [4.043, 5.518, 6.303], [1.8, 7.11, 7.638], [7.625, 10.765, 10.93], [3.329, 8.953, 4.025], [0.166, 3.322, 0.053], [9.062, 1.817, 4.769], [1.503, 2.409, 6.488]]}}, "structure_relaxed_by_dft": {"cubic_cell_side_angstrom": 11.207, "positions_angstrom": {"Mg": [[8.193, 1.014, 7.733], [10.237, 8.124, 7.25], [9.899, 10.321, 8.736], [1.149, 6.459, 4.744], [8.809, 2.576, 1.831], [4.129, 9.231, 7.399], [6.864, 3.451, 3.593]], "O": [[6.058, 7.482, 1.165], [5.962, 7.119, 3.766], [3.173, 10.553, 4.06], [6.282, 2.131, 7.47], [2.843, 5.874, 7.269], [6.882, 10.988, 6.791], [1.52, 9.027, 10.639], [8.744, 4.114, 3.075], [0.814, 1.917, 3.092], [9.97, 1.468, 8.356], [9.282, 5.532, 5.366], [11.084, 3.454, 9.719], [4.469, 0.165, 7.807], [2.839, 2.034, 7.298], [4.314, 1.992, 0.955], [1.325, 6.744, 9.177], [7.486, 2.037, 4.762], [2.007, 8.079, 4.207], [7.199, 4.323, 6.251], [0.56, 3.33, 7.348], [4.164, 8.634, 2.666], [7.036, 8.518, 5.695], [5.129, 4.055, 3.698], [5.306, 6.513, 6.269], [1.724, 2.878, 0.315], [3.328, 1.796, 3.519], [6.254, 0.266, 0.25], [8.62, 9.209, 7.608], [8.347, 6.242, 7.737], [4.428, 8.73, 5.298], [0.505, 6.938, 6.62], [8.612, 6.76, 0.902], [0.057, 5.184, 3.776], [11.181, 11.025, 1.735], [2.331, 0.314, 0.233], [5.349, 0.388, 2.751], [10.947, 9.979, 6.978], [10.604, 4.573, 0.796], [8.822, 0.133, 0.628], [9.554, 1.24, 3.245], [10.575, 8.522, 9.19], [11.137, 11.089, 10.351], [5.867, 8.905, 8.013], [1.902, 3.231, 5.152], [4.921, 0.872, 5.34], [9.037, 5.29, 10.085], [2.128, 11.078, 8.9], [9.297, 3.877, 7.671], [3.324, 5.556, 4.788], [8.041, 11.135, 9.4], [9.444, 0.656, 5.86], [2.535, 4.082, 2.787], [4.671, 4.119, 6.883], [7.639, 9.149, 11.164], [0.868, 1.006, 6.132], [0.008, 10.723, 4.325], [6.985, 6.856, 10.018], [10.405, 2.074, 0.621], [2.476, 8.493, 7.612], [3.53, 1.913, 9.749], [6.881, 2.365, 1.795], [4.109, 6.048, 2.231], [11.039, 6.976, 0.045], [6.694, 4.484, 8.783], [10.016, 3.072, 5.019]], "Si": [[9.832, 5.919, 0.181], [5.609, 0.778, 6.757], [3.855, 4.885, 3.333], [8.618, 4.991, 6.704], [2.084, 2.778, 3.615], [9.895, 4.523, 4.18], [5.074, 7.329, 2.408], [7.119, 9.311, 7.146], [10.942, 11.104, 5.898], [10.381, 0.422, 0.48], [4.227, 0.557, 3.903], [2.981, 1.822, 0.074], [5.734, 1.287, 1.433], [5.732, 7.704, 5.25], [7.348, 7.585, 0.226], [11.089, 0.592, 3.147], [7.74, 5.716, 9.182], [6.163, 3.8, 7.379], [10.507, 2.97, 8.284], [0.516, 7.832, 10.054], [1.546, 10.602, 10.35], [3.203, 1.01, 8.46], [4.03, 5.499, 6.278], [1.787, 7.074, 7.634], [7.596, 10.749, 10.884], [3.295, 8.934, 4.031], [0.166, 3.324, 0.065], [9.028, 1.797, 4.75], [1.512, 2.42, 6.467]]}}, "run_times": ["melt and quench on the learned potential PET-MAD-S 1.6 (with VASP's single points, to correct its pressure), 6 runs (99 to 101 atoms): 4,649 to 6,732 s each on 4 vCPUs (AMD EPYC).", "r²SCAN+rVV10 relaxation in VASP, 6 runs (99 to 101 atoms): 241 to 576 s each on 16 vCPUs (AMD EPYC, Intel Xeon).", "r²SCAN response to a field in VASP, 4 runs (99 to 101 atoms): 659 to 1,936 s each on 16 vCPUs (AMD EPYC, Intel Xeon).", "r²SCAN response to a field in VASP (again, by damped steps, as the Born charges had missed their sum rule), 3 runs (99 to 101 atoms): 1,239 to 2,144 s each on 16 vCPUs (AMD EPYC).", "r²SCAN+rVV10 force constants in VASP, 4 runs (99 to 101 atoms): 492 to 741 s each on 16 vCPUs (AMD EPYC).", "r²SCAN+rVV10 elastic constants in VASP, 6 runs (99 to 101 atoms): 661 to 1,291 s each on 16 vCPUs (AMD EPYC, Intel Xeon).", "HSE06 levels in VASP, 4 runs (99 to 101 atoms): 116 to 152 s each on 16 vCPUs (AMD EPYC).", "r²SCAN optical spectrum in VASP, 4 runs (99 to 101 atoms): 326 to 688 s each on 16 vCPUs (AMD EPYC, Intel Xeon)."]}